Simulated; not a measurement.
{"formula": "Na4SrGe2Se6", "space_group": "C2", "property": "electric field gradients and quadrupole couplings", "method": {"name": "r²SCAN+rVV10", "program": "dft", "known_error": "In our tests on 74 crystals, 83 quadrupole couplings of various elements lay typically 10% from the measured ones, and within 25% four times in five, though small ones can be far off."}, "notes": ["The gradients are for atoms at rest. Vzz is the tensor's principal value of largest size. A coupling is the size of eQVzz/h, for the isotope's tabulated quadrupole moment Q (Stone, IAEA, INDC(NDS)-0833, 2021). A site's number counts its element's sites in the structure's order.", "The remaining notes are on the crystal's structure and ground state.", "The gap in r²SCAN+rVV10 is typically 20 to 30% too narrow, by our tests."], "values": {"sites": {"Na1": {"Vzz_1e21_V_per_m2": -0.51, "asymmetry": 0.04, "Vzz_axis": "towards a neighbouring Se", "isotope": "23Na", "quadrupole_coupling_size_MHz": 1.28, "highest_NQR_line_MHz": 0.639}, "Na2": {"Vzz_1e21_V_per_m2": 0.86, "asymmetry": 0.1, "Vzz_axis": "towards a neighbouring Se", "isotope": "23Na", "quadrupole_coupling_size_MHz": 2.16, "highest_NQR_line_MHz": 1.08}, "Na3": {"Vzz_1e21_V_per_m2": -0.43, "asymmetry": 0.2, "Vzz_axis": "towards a neighbouring Se", "isotope": "23Na", "quadrupole_coupling_size_MHz": 1.08, "highest_NQR_line_MHz": 0.541}, "Na4": {"Vzz_1e21_V_per_m2": -0.22, "asymmetry": 0.06, "Vzz_axis": "at 49° to its shortest bond (to Se)", "isotope": "23Na", "quadrupole_coupling_size_MHz": 0.543, "highest_NQR_line_MHz": 0.272}, "Sr": {"Vzz_1e21_V_per_m2": -1.69, "asymmetry": 0.04, "isotope": "87Sr", "quadrupole_coupling_size_MHz": 12.4, "highest_NQR_line_MHz": 2.07}, "Ge": {"Vzz_1e21_V_per_m2": -5.37, "asymmetry": 0.12, "isotope": "73Ge", "quadrupole_coupling_size_MHz": 25.4, "highest_NQR_line_MHz": 4.23}, "Se1": {"Vzz_1e21_V_per_m2": 33.2, "asymmetry": 0.08}, "Se2": {"Vzz_1e21_V_per_m2": 32.5, "asymmetry": 0.1}, "Se3": {"Vzz_1e21_V_per_m2": 32.6, "asymmetry": 0.09}}}, "structure": {"cell": {"a": 7.118, "b": 12.289, "c": 7.959, "beta": 107.31}, "sites": [["Na", "2a", 0, 0, 0], ["Na", "2a", 0, 0.3291, 0], ["Na", "2a", 0, 0.6544, 0], ["Na", "2b", 0, 0.1616, 0.5], ["Sr", "2b", 0, 0.4937, 0.5], ["Ge", "4c", 0.0517, 0.8276, 0.6594], ["Se", "4c", 0.2324, 0.8248, 0.2466], ["Se", "4c", 0.2377, 0.9878, 0.752], ["Se", "4c", 0.246, 0.6705, 0.7526]], "relaxed_in": "r²SCAN+rVV10", "starting_structure": "a guess, made by putting other elements into another crystal's structure, and relaxing or resizing it with learned potentials"}, "ground_state": {"method": "r²SCAN+rVV10", "program": "dft", "energy_above_hull_meV_per_atom": 0, "magnetic_order": "none"}, "run_times": {"this_property": ["r²SCAN+rVV10 single point with electric field gradients (13 atoms, 108 k-points): 30 s on 16 vCPUs (Intel Xeon)."]}}